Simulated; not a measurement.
{"formula": "ThGeTe", "space_group": "I4/mmm", "property": "Seebeck coefficient against doping and temperature", "of": {"carriers": "electrons"}, "method": {"name": "Boltzmann equation at a constant relaxation time, on HSE06's bands with spin–orbit coupling, as our own script fitted them to its levels and r²SCAN's", "program": "The DFT code and BoltzTraP2 26.3.1", "known_error": "In our tests on five undoped semimetals at 300 K, it had the wrong sign in two, and missed the measured coefficients by 8 to 79 μV/K, while it gave another, Fe₂VAl, a false gap of about 1 eV. In later tests with the DFT code on ScAs and WSi₂, whose bands overlap by over 1 eV, it had the right signs, and missed their small coefficients by up to 7 μV/K. Our only test on a doped crystal whose bands overlap by over 0.1 eV in r²SCAN was Cu₃SbSe₄, which is really a semiconductor, and there it missed measured coefficients by up to 370 μV/K."}, "notes": ["BoltzTraP2 interpolated the bands from 668 k-points that symmetry leaves distinct, and misses further points near the edges by about 10 meV.", "Each mass is that of one parabolic band with as many electrons and the same conductivity or Seebeck coefficient. Those are of the electrons alone, and count the undoped crystal's own among them.", "The values without an axis are for grains of all orientations side by side.", "While one sign of carrier conducts, the coefficient depends on how the relaxation time changes with energy, and not on its length. The second set of values has scattering in proportion to the density of states, which in doped crystals missed measurements by more, nearly always falling short, and sometimes had the wrong sign. Among undoped semimetals it had the measured sign in CoSi, NbP, NbAs, TaAs and ScAs, but on r²SCAN's bands not in Fe₂VAl.", "Doping only moves the Fermi level in the static crystal's bands, which is crude at 10²¹ per cm³. Phonon drag and polarons are left out, and whether the crystal can be so doped or so heated isn't calculated.", "The remaining notes are on the crystal's structure and ground state.", "A real form can lie above another if it is made at high pressure or temperature. DFT can also misrank two forms, as r²SCAN puts rutile above anatase, and hcp Co above bcc."], "caution": "Some of these results are doubtful; see the notes after them.", "structure": {"cell": {"a": 4.217, "c": 18.27}, "sites": [["Th", "4e", 0, 0, 0.1227], ["Ge", "4c", 0, 0.5, 0], ["Te", "4e", 0, 0, 0.3111]], "relaxed_in": "r²SCAN+rVV10", "starting_structure": "a calculated one from the Materials Project"}, "values": {"net_doping_per_cm3": [1e+18, 1e+19, 1e+20, 1e+21], "seebeck_coefficient_microvolt_per_K": {"300 K": [-10, -12, -31, -38], "600 K": [-10, -12, -26, -53], "900 K": [-5, -6, -15, -49]}, "seebeck_coefficient_with_scattering_by_density_of_states_microvolt_per_K": {"300 K": [8, 6, -16, -27], "600 K": [11, 10, -3, -41], "900 K": [9, 8, 1, -35]}, "seebeck_coefficient_by_axis_microvolt_per_K": {"a": {"300 K": [-15, -17, -39, -40], "600 K": [-16, -17, -32, -57], "900 K": [-11, -12, -21, -53]}, "c": {"300 K": [24, 24, 23, 9], "600 K": [44, 44, 43, 29], "900 K": [61, 61, 60, 49]}}, "conductivity_over_relaxation_time_1e18_per_ohm_m_s": {"300 K": [110, 110, 110, 300], "600 K": [160, 160, 160, 280], "900 K": [200, 200, 200, 280]}, "conductivity_over_relaxation_time_by_axis_1e18_per_ohm_m_s": {"a": {"300 K": [140, 140, 150, 430], "600 K": [210, 210, 220, 410], "900 K": [280, 280, 280, 400]}, "c": {"300 K": [42, 41, 40, 31], "600 K": [44, 44, 42, 31], "900 K": [48, 48, 46, 33]}}, "undoped_seebeck_coefficient_microvolt_per_K": {"300 K": -9, "600 K": -10, "900 K": -5}, "undoped_seebeck_coefficient_with_scattering_by_density_of_states_microvolt_per_K": {"300 K": 8, "600 K": 11, "900 K": 9}, "undoped_seebeck_coefficient_by_axis_microvolt_per_K": {"a": {"300 K": -14, "600 K": -16, "900 K": -11}, "c": {"300 K": 24, "600 K": 44, "900 K": 61}}, "undoped_conductivity_over_relaxation_time_1e18_per_ohm_m_s": {"300 K": 110, "600 K": 160, "900 K": 200}, "undoped_conductivity_over_relaxation_time_by_axis_1e18_per_ohm_m_s": {"a": {"300 K": 140, "600 K": 210, "900 K": 280}, "c": {"300 K": 42, "600 K": 44, "900 K": 48}}, "undoped_carriers_of_each_sign_per_cm3": {"300 K": 2.4e+20, "600 K": 3.2e+20, "900 K": 4.2e+20}, "fermi_level_above_the_conduction_band_bottom_eV": {"300 K": [0.25, 0.26, 0.27, 0.4], "600 K": [0.25, 0.25, 0.27, 0.4], "900 K": [0.25, 0.25, 0.26, 0.39]}, "conductivity_mass_in_electron_masses": {"300 K": [0.12, 0.12, 0.12, 0.1], "600 K": [0.12, 0.12, 0.11, 0.11], "900 K": [0.12, 0.12, 0.12, 0.13]}, "seebeck_mass_in_electron_masses": {"300 K": [2.1, 2.1, 2.0, 1.4], "600 K": [1.7, 1.7, 1.7, 1.2], "900 K": [1.4, 1.4, 1.4, 1.0]}, "highest_power_factor_over_relaxation_time_1e10_W_per_m_K2_s": {"300 K": 60, "600 K": 89, "900 K": 67}, "doping_at_that_power_factor_per_cm3": {"300 K": 6e+20, "600 K": 8e+20, "900 K": 1e+21}, "seebeck_coefficient_at_that_power_factor_microvolt_per_K": {"300 K": -55, "600 K": -60, "900 K": -50}, "overlap_of_these_bands_eV": 0.52}, "ground_state": {"method": "r²SCAN+rVV10", "program": "dft", "energy_above_hull_meV_per_atom": 9, "magnetic_order": "none"}, "notes_on_the_results": {"notes": ["The bands are r²SCAN's, corrected by a fit to HSE06's own levels at 92 k-points. Near the edges the fit misses a point that is left out of it by about 29 meV, on average.", "The bands have an overlap of 0.52 eV, against an overlap of 0.57 eV in r²SCAN with spin–orbit coupling. A narrow gap or an overlap can change much with the method, and these results with it. HSE06 was made self-consistent on a thin k-mesh, which can widen a narrow gap by about 0.05 eV. HSE06 places f bands only roughly, so these results would be unreliable if the narrow f bands of Th lay near a band edge, which this calculation doesn't tell.", "Within 0.3 eV of their bottom, the conduction bands have minima at the zone-boundary point k = (0, 0, 1) (one valley) and at a point near k = (0.45, 0.08, 0.74) (16 valleys, 0.21 eV higher). Here k is in the reciprocal axes of the conventional cell. Valleys with a barrier of under 15 meV between them count as one.", "If the real crystal has a gap, even HSE06 may leave it too narrow or closed, since the structure was relaxed without one, which can move the bonds that set it.", "The undoped crystal's own electrons and holes change the coefficient by 10 μV/K or more up to 10²⁰ per cm³ at 300 K, up to 10²¹ at 600 K and up to 10²¹ at 900 K, and the second set's often at heavier doping and lower temperature too. Those values hang on the overlap, and on giving electrons and holes the same relaxation time.", "The undoped values hang on the overlap, and the coefficient above all on the assumption that electrons and holes have the same relaxation time. At 300, 600 and 900 K the two sets disagree even in its sign, so the bands alone don't settle it.", "The highest power factor is sought among the dopings of 10¹⁷ to 10²¹ per cm³ that give the coefficient the carriers' own sign, and leave the Fermi level within 0.5 eV of the overlap. At 300, 600 and 900 K its coefficient is under 100 μV/K in size, so the carriers' own conduction of heat would leave a poor thermoelectric.", "The remaining notes are on the crystal's structure and ground state.", "The crystal lies 9 meV per atom above another structure of this formula, one from our own calculations in space group Imm2."]}, "run_times": {"this_property": ["r²SCAN single point, 2 runs (6 atoms): 7 s (64 k-points) and 23 s (576 k-points) on 4 vCPUs (Intel Xeon).", "r²SCAN single point with band energies, 3 runs (6 atoms, 400 k-points): from 17 s (bands at 10 k-points) to 33 s (bands at 157 k-points) on 4 vCPUs (Intel Xeon), summing to 68 s.", "r²SCAN single point with band energies (6 atoms, 400 k-points, bands at 388 k-points): 12 s on 16 vCPUs (AMD EPYC).", "r²SCAN+SOC single point with band energies, 9 runs (6 atoms, 400 k-points): from 11 s (bands at 6 k-points) to 75 s (bands at 135 k-points) on 16 vCPUs, summing to 3.8 min.", "Gaussian-process model of a hybrid's correction to the bands, 5 runs: 2 to 3 s each on 4 vCPUs (Intel Xeon), summing to 11 s.", "HSE06+SOC single point with band energies, 4 runs (6 atoms, 25 k-points, light settings): from 46 s to 2.4 min (both of those: bands at 20 k-points) on 16 vCPUs, summing to 5.2 min.", "BoltzTraP2, band interpolation and Boltzmann transport (6 atoms, 6 bands, 668 irreducible k-points): 15 s on 4 vCPUs (Intel Xeon).", "BoltzTraP2, band interpolation and search for valleys (6 atoms, 6 bands, 668 irreducible k-points): 14 s on 4 vCPUs (Intel Xeon).", "Together these used 2.6 vCPU-hours."]}}